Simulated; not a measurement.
{"formula": "PdAgAu6", "space_group": "Amm2", "property": "plasma frequency and Fermi velocity", "method": {"name": "r²SCAN", "program": "The DFT code and BoltzTraP2 26.3.1", "known_error": "In our tests on 28 metals, its plasma frequencies missed the measured ones by 13% in the median and were mostly too high, most of all in the magnets Fe and FeSn, at 1.7 and 2.6 times the measured."}, "notes": ["BoltzTraP2 interpolated the bands from 1718 irreducible k-points. The sums over the Fermi surface are at 300 K, without spin–orbit coupling. The plasma frequency is Drude's, unscreened. All electrons are taken to have one mean free path λ, which isn't calculated. Correlations that make electrons heavier are left out."], "structure": {"cell": {"a": 4.8, "b": 5.734, "c": 9.975}, "sites": [["Pd", "2a", 0, 0, 0], ["Ag", "2b", 0.5, 0, 0.3349], ["Au", "2a", 0, 0, 0.5001], ["Au", "2b", 0.5, 0, 0.8367], ["Au", "4d", 0, 0.2499, 0.7501], ["Au", "4e", 0.5, 0.2476, 0.0841]], "relaxed_in": "r²SCAN", "starting_structure": "a calculated one from the Alexandria database"}, "values": {"plasma_frequency_eV": 7.17, "rms_fermi_velocity_1e5_m_per_s": 10.5, "resistivity_times_mean_free_path_1e-16_ohm_m2": 10.5, "lowest_plasma_frequency_eV": 7.13, "highest_plasma_frequency_eV": 7.24, "resistivity_times_mean_free_path_along_best_axis_1e-16_ohm_m2": 10.2, "resistivity_times_mean_free_path_along_worst_axis_1e-16_ohm_m2": 10.8}, "ground_state": {"method": "r²SCAN", "program": "dft", "energy_above_hull_meV_per_atom": 11, "magnetic_order": "none"}, "notes_on_the_results": {"notes": ["The plasma frequency is 7.24 eV along b, 7.14 along c and 7.13 along a, with a root mean square of 7.17. On their own k-mesh, these sums have 0.30 states per eV and atom at the Fermi level.", "The resistivity times λ is 10.2 × 10⁻¹⁶ Ω m² along b, 10.4 along c and 10.8 along a, with a harmonic mean of 10.5.", "The remaining notes are on the crystal's structure and ground state.", "The crystal's structure is within 0.1 Å of space group P-6m2.", "The crystal lies 11 meV per atom above another structure of this formula, one from Alexandria in space group P4/mmm."]}, "run_times": {"this_property": ["r²SCAN single point with band energies (8 atoms, 336 k-points, bands at 105 k-points): 30 s on 4 vCPUs (AMD EPYC).", "r²SCAN single point with band energies, 7 runs (8 atoms, 336 k-points): from 17 s (bands at 320 k-points) to 51 s (bands at 859 k-points) on 16 vCPUs (AMD EPYC), summing to 3.5 min.", "BoltzTraP2, band interpolation and Boltzmann transport, 4 runs (8 atoms, 5 bands): from 10 s (105 irreducible k-points) to 22 s (1,718 irreducible k-points) on 4 vCPUs (Intel Xeon), summing to 64 s.", "Together these used 62 vCPU-minutes."]}}